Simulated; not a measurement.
{"formula": "Li2Cr3WO8", "space_group": "Cc", "property": "relaxed structure and formation energy", "method": {"name": "r²SCAN+U (U = 1 eV on Cr and 3 eV on W)", "program": "dft", "known_error": "On oxides and halides with a U in our tests, it missed measured formation enthalpies by 0.03 eV per atom and volumes by 1% on average. Its competing phases and elements may have used any of our builds. Put on one zero, their energies agreed within 0.13 meV per atom in nine of ten, but about one magnetic run in fifty ended in another state."}, "notes": ["A learned potential took the relaxation's first steps, and DFT finished it. No distortion of lower symmetry was looked for, except any that an order of spins or orbitals brings, so the crystal may be unstable against one.", "The values with spin–orbit coupling rest on a further run, with no atom moved and the spins started along c. All the others leave it out.", "The hull is built from a list of measured and predicted phases of these elements, in the same method. Most of those were relaxed by a learned potential and then loosely by DFT, which in a few left the potential's cell as it was.", "The energies of the metals with a U, and of O₂, F₂ and Cl₂, each have a shift that is fitted to measured formation enthalpies.", "A label such as Li1 counts that element's sites, in the structure's order.", "The formation energy is relative to bcc Li, Cr's fitted energy, W's fitted energy and O₂'s fitted energy.", "The formation energy isn't corrected for spin–orbit coupling.", "The gap in r²SCAN+U may be too narrow, but a U on Mo or W can also open a gap in a crystal that is really a metal.", "The magnetic orders were compared without spin–orbit coupling, which is strong on W, and can change which is lowest.", "r²SCAN+U can choose the wrong magnetic order, or give one to a crystal that really has none.", "With a U, an order of the d orbitals can distort a crystal far more than it really does."], "caution": "Some of these results are doubtful; see the notes after them.", "structure": {"cell": {"a": 5.82, "b": 10.148, "c": 9.522, "beta": 90.56}, "sites": [["Li", "4a", 0, 0.0016, 0], ["Li", "4a", 0.0001, 0.3335, 0.4107], ["Cr", "4a", 0.0042, 0.1702, 0.7216], ["Cr", "4a", 0.2466, 0.4146, 0.7221], ["Cr", "4a", 0.2558, 0.0835, 0.2205], ["W", "4a", 0.0007, 0.3342, 0.9954], ["O", "4a", 0.0009, 0.4822, 0.8497], ["O", "4a", 0.0016, 0.0013, 0.8162], ["O", "4a", 0.2237, 0.2611, 0.8478], ["O", "4a", 0.2435, 0.413, 0.101], ["O", "4a", 0.2458, 0.084, 0.6029], ["O", "4a", 0.2832, 0.2382, 0.3531], ["O", "4a", 0.4978, 0.3344, 0.6032], ["O", "4a", 0.4998, 0.1669, 0.1137]], "relaxed_in": "r²SCAN+U (U = 1 eV on Cr and 3 eV on W)", "before_relaxation": {"source": "a calculated one from the Materials Project", "space_group": "P6_3mc", "cell": {"a": 5.963, "c": 9.637}, "sites": [["Li", "2a", 0, 0, 0], ["Li", "2b", "1/3", "2/3", 0.0904], ["Cr", "6c", 0.1694, 0.8306, 0.7799], ["W", "2b", "1/3", "2/3", 0.505], ["O", "2a", 0, 0, 0.1851], ["O", "2b", "1/3", "2/3", 0.8845], ["O", "6c", 0.1658, 0.8342, 0.3965], ["O", "6c", 0.4805, 0.5195, 0.6493]]}}, "values": {"formation_energy_eV_per_atom": -2.329, "energy_above_hull_meV_per_atom": 19, "band_gap_eV": 1.44, "gap_is_direct": false, "least_direct_gap_eV": 1.52, "density_g_per_cm3": 5.69, "volume_Å3_per_atom": 10.04, "magnetic_order": "ferrimagnetic", "kind_of_order_is_decided_in_this_method": false, "net_moment_μB_per_formula_unit": 4.0, "band_gap_with_spin_orbit_eV": 1.42, "dimensions_of_bonding": 3, "is_polar": true, "nearest_neighbours_Å": {"Li–O": 1.75, "W–O": 1.9, "Cr–O": 1.94}, "neighbours": {"Li1": "4 O (1 at 1.75, 2 at 1.93 and 1 at 2.00 Å) [LiO₄ tetrahedron, uneven bonds, angles 96 to 121°]", "Li2": "4 O (1 at 1.93, 2 at 1.96 and 1 at 1.99 Å) [LiO₄ tetrahedron]", "Cr1, Cr2 and Cr3": "6 O at 1.94 to 2.10 Å [CrO₆ octahedron, angles 80 to 98°]", "W": "6 O at 1.90 to 2.06 Å [WO₆ octahedron, angles 78 to 96°]", "O1, O3, O4, O5, O6 and O7": "1 Li at 1.93 to 2.00 Å, 2 Cr at 1.97 to 2.10 Å and 1 W at 1.90 to 2.06 Å", "O2 and O8": "1 Li at 1.75 to 1.93 Å and 3 Cr at 1.94 to 1.95 Å"}, "shortest_distances_of_other_pairs_Å": {"Li–Cr": 2.69, "Cr–Cr": 2.85, "Cr–W": 3.08, "Li–W": 3.37, "Li–Li": 3.46}, "lowest_mixture_of_other_formulas": [{"formula": "Cr2O3", "space_group": "R-3c", "share_of_atoms": 0.476, "formation_energy_eV_per_atom": -2.375, "structure_is_from": "the Materials Project"}, {"formula": "Li2WO4", "space_group": "I4_1/amd", "share_of_atoms": 0.417, "formation_energy_eV_per_atom": -2.369, "structure_is_from": "the Materials Project"}, {"formula": "LiCrO2", "space_group": "R-3m", "share_of_atoms": 0.095, "formation_energy_eV_per_atom": -2.41, "structure_is_from": "the Materials Project"}, {"formula": "W", "share_of_atoms": 0.012}], "energy_above_that_mixture_meV_per_atom": 19}, "notes_on_the_results": {"notes": ["The crystal's relaxation began in space group P6_3mc with 28 atoms in the primitive cell, and didn't keep that symmetry.", "Through its 4 O, Li1 shares edges with 3 Cr, and corners with 3 Cr and 3 W. Through its 4 O, Li2 shares corners with 9 Cr and 3 W. Through its 6 O, each Cr shares edges with 1 Li, 4 Cr and 1 W, and corners with 4 Li and 2 W. Through its 6 O, W shares edges with 3 Cr, and corners with 6 Li and 6 Cr.", "Another structure of this formula, one from the Materials Project in space group C2/c, lies 18 meV per atom above the crystal.", "The lowest calculated mixture of competing phases rests on the fitted energy of W, with which that metal's compounds are usually off by 0.1 eV for each of its atoms, and seldom by over 0.3. Alloys and other metal-rich compounds of W are left out in r²SCAN+U, and one of them might lower the mixture.", "The magnetic order is undecided, since the lowest states are too close to rank with confidence.", "The gap depends on the order: in r²SCAN+U and on the same k-points, another state, with opposed spins and no net moment, has a gap that is 0.30 eV wider.", "Occupations of the d shells' natural orbitals, out of 1 for each spin, with U = 1 eV on Cr and 3 eV on W: Cr2, majority 0.99, 0.98 × 2, 0.34, 0.30 and minority 0.25, 0.22, 0.10, 0.09, 0.08; Cr1, majority 0.99, 0.98 × 2, 0.33, 0.30 and minority 0.25, 0.22, 0.10, 0.09, 0.08; Cr3, majority 0.99, 0.98 × 2, 0.32, 0.28 and minority 0.26, 0.23, 0.10 × 2, 0.09; W, majority 0.96, 0.39, 0.36, 0.31, 0.28 and minority 0.36, 0.35, 0.25, 0.23, 0.19.", "The electrons with a U may settle in several states, and this is the lowest that a search found in this cell. The orbitals with a U have less symmetry than the starting structure, and the atoms were free to follow.", "The band gap is indirect, from the zone-boundary point k = (0, 1, 0) to Γ. Both edges of the gap belong to the majority spin. The least direct gap within one spin lies at the zone-boundary point k = (0, 1, 0). Here k is in the reciprocal axes of the conventional cell."]}, "run_times": {"relaxation_and_ground_state": ["The learned potential PET-OMat, first guess at the structure, which DFT may not use (28 atoms): 10 s on 4 vCPUs (Intel Xeon).", "r²SCAN+U single point, 3 runs (28 atoms, 48 k-points, spin-polarised): 81 s to 8.7 min each on 4 vCPUs (Intel Xeon), summing to 12 min.", "r²SCAN+U single point (28 atoms, 48 k-points, spin-polarised): 3.7 min on 16 vCPUs (Intel Xeon).", "r²SCAN+U search for the lowest filling of the orbitals, 3 runs (28 atoms, spin-polarised, light settings): from 60 s (12 k-points) to 25 min (18 k-points) on 4 vCPUs (Intel Xeon), summing to 31 min.", "r²SCAN+U single point, 53 runs (spin-polarised): from 16 s (28 atoms, 32 k-points, light settings) to 3.1 min (56 atoms, 64 k-points) on 16 vCPUs (Intel Xeon), summing to 30 min.", "r²SCAN+U single point, 15 runs (28 atoms): from 30 s (16 k-points, spin-polarised, light settings) to 82 s (32 k-points, spin-polarised, light settings) on 4 vCPUs (Intel Xeon), summing to 15 min.", "r²SCAN+U relaxation, 9 runs (spin-polarised): from 43 s (28 atoms, 32 k-points, 9 steps) to 3.5 min (56 atoms, 16 k-points, 11 steps) on 16 vCPUs (Intel Xeon), summing to 14 min.", "r²SCAN+U single point with band energies, 3 runs (28 atoms, spin-polarised): from 18 s (24 k-points, bands at 16 k-points) to 2.0 min (128 k-points, bands at 76 k-points) on 16 vCPUs (Intel Xeon), summing to 3.1 min.", "r²SCAN+U+SOC single point with band energies (28 atoms, 24 k-points, bands at 16 k-points): 55 s on 16 vCPUs (Intel Xeon).", "Together these used 18 vCPU-hours."]}}